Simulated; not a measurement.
{"formula": "BaGe2S5", "space_group": "Fd-3m", "property": "surface energy and band edges", "of": {"face": "(1 1 1)", "terminations": ["half a plane of Ba, with S at 1.08 Å beneath it as cut", "half a plane of Ba, with S at 1.08 Å beneath it as cut"]}, "method": {"name": "r²SCAN+rVV10 on a slab", "program": "dft"}, "notes": ["The cut leaves half of one plane on each side, and a face that ends in a whole plane can have very different values.", "The cut breaks 9.3 Ba–S (3.23 Å) bonds per nm², besides 9.3 Ba–S (3.99 Å) contacts, for the two new faces together.", "The slab's two sides end in the same planes, but their atoms may lie differently, so its energy and stress are their means, and any pair of numbers has one for each.", "The slab is bare and stoichiometric. A learned potential (PET-OMat) chose its cut and starting positions, from which r²SCAN+rVV10 relaxed it, with its middle held.", "The remaining notes are on the crystal's structure and ground state.", "The gap in r²SCAN+rVV10 is typically 20 to 30% too narrow, by our tests."], "caution": "Some of these results are doubtful; see the notes after them.", "values": {"mean_surface_energy_J_per_m2": null, "ionisation_energy_eV": null, "electron_affinity_eV": null}, "structure": {"origin_choice": 2, "cell": {"a": 14.936}, "sites": [["Ba", "16c", 0, 0, 0], ["Ge", "32e", 0.2913, 0.2913, 0.2913], ["S", "32e", 0.2083, 0.2083, 0.2083], ["S", "48f", 0.4501, 0.125, 0.125]], "relaxed_in": "r²SCAN+rVV10", "starting_structure": "a measured one from the Crystallography Open Database", "slab": {"atoms": 192, "thickness_A": 25.9, "surface_cell": {"a": 10.56, "b": 18.29, "gamma": 90.0}}}, "ground_state": {"method": "r²SCAN+rVV10", "program": "dft", "energy_above_hull_meV_per_atom": 0, "magnetic_order": "none"}, "notes_on_the_results": {"notes": ["More than 3.5 Å below the face, neighbouring atoms move 0.5 Å against each other as the slab relaxes, so it may no longer be a piece of this crystal. So its figures are unreliable, and none is given as a value."], "on_the_method": {"known_error": "None applies, since it gives no value."}}, "run_times": {"this_property": ["The learned potential PET-OMat, first guess at the structure, which DFT may not use (32 atoms): 11 s on 4 vCPUs (AMD EPYC).", "The learned potential PET-OMat, screening and relaxations of candidate slabs, 4 runs: from 4.2 min (at most 128 atoms, 1 face) to 7.7 min (at most 200 atoms, 2 faces) on 16 vCPUs, summing to 23 min.", "r²SCAN+rVV10 relaxation in a fixed cell, 5 runs (cell with vacuum): from 53 s (64 atoms, 4 k-points, 5 steps) to 3.8 min (192 atoms, 2 k-points, 6 steps) on 16 vCPUs (AMD EPYC), summing to 9.8 min.", "r²SCAN+rVV10 single point, 12 runs: from 22 s (64 atoms, 12 k-points) to 3.8 min (96 atoms, 24 k-points, cell with vacuum) on 16 vCPUs (AMD EPYC), summing to 19 min.", "r²SCAN+rVV10 single point, 2 runs (32 atoms): 25 s (16 k-points) and 39 s (20 k-points) on 4 vCPUs (AMD EPYC).", "r²SCAN+rVV10 single point with band energies, 2 runs (4 k-points, cell with vacuum): 2.5 min (96 atoms, bands at 12 k-points) and 11 min (192 atoms, bands at 10 k-points) on 16 vCPUs (AMD EPYC).", "r²SCAN+rVV10 single point with band energies, 2 runs (32 atoms, bands at 1 k-point): 15 s (16 k-points) and 15 s (2×2×2 k-mesh) on 4 vCPUs (AMD EPYC).", "HSE06 single point with band energies (32 atoms, 16 k-points, bands at 1 k-point): 34 s on 32 vCPUs (AMD EPYC).", "HSE06 single point (64 atoms, 4 k-points, cell with vacuum): 4.0 min on 16 vCPUs (AMD EPYC).", "Together these used 19 vCPU-hours.", "These runs were for 4 cuts of its faces together."]}}